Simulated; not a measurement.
{"material": "amorphous AlNbO₄ on monolayer WSe₂", "family": "amorphous insulators on monolayer channels", "design": {"channel": "WSe2", "host": "Nb", "guest": "Al", "share": 0.5, "nitrogen": 0}, "what": "one periodic stack of amorphous AlNbO₄ and monolayer WSe₂, with two interfaces", "formula": "Al21Nb21W12H8O88Se24", "method": "A stack is periodic, with one perfect trigonal prismatic sheet of 12 formula units between the two faces of a film of the insulator. The film was melted and quenched alone by the learned potential PET-MAD, with every mass set to 25 u, and four hydrogens on each face, which extra anions balance (two H₂O in an oxide). Restraints kept it within 21 Å, the anions apart, and each hydrogen on an anion near its face. That potential, with D3's dispersion, laid the sheet on the film and set the stack's height. Then r²SCAN+rVV10 relaxed its atoms for up to about eight steps at Γ, and r²SCAN at one other k-point lined up the sheet and the film's middle by the potentials at their atoms. The insulator's edges are medians over 6 cells of the glass alone, which PET-MAD quenched and r²SCAN relaxed. They are from PBE0 with 1/ε∞ of exact exchange, in one snapshot of PET-MAD's zero-point and 300 K vibrations. The sheet is cut from the 2H crystal, as r²SCAN+rVV10 relaxes that. Its edges are the free sheet's in HSE06, each moved as spin–orbit coupling moves r²SCAN's. The code is our DFT code, but for the crystal, the spin–orbit shifts and the glass's ε∞, which are VASP's.", "check_against_measurements": {"summary": "This method failed its check, against 20 barriers for holes by photoemission on MoS₂ and WS₂ of one or more layers. A change of insulator was 1.31 eV off (root mean square), where 0.5 was allowed and predicting no change gives 1.28. The values were 1.0 eV off, and the worst, one each of TiO₂ and ZnO, 2.5 eV. Three changes of channel on silica were 0.95 eV off, against 0.57. Six conduction edges by internal photoemission were from 0.4 eV too low to 1.4 eV too high. These figures are from before hydrogen was tethered to the anions in the melt. The channel's gap, which the barrier for electrons subtracts, is unchecked, as are the density, the permittivity and the bonds.", "properties": {}}, "caveats": ["The barriers rest on the dipoles of the film's faces, which the potential and the assumed amount of hydrogen set, and the standard errors leave that out. The potential feels no long-range field, and nothing keeps a film unpolarised. So a stack's barriers are for the film's middle, between faces whose own can differ by 2 eV. An insulator that is grown on a sheet may meet it quite differently, and its screening of the sheet's gap isn't included.", "A stack has a gap if r²SCAN gives it over 0.3 eV at its one k-point. The others are averaged in, and the mean is unsound if they are the majority.", "By our own rule, a cell is partly crystallised if its cations' strongest Bragg peak is over half a perfect crystal's. Glassy ones have 0.15 to 0.4 of it, and some lie between.", "The hybrid's gaps of these glasses can miss those of real films by about 2 eV either way. Silica's is 9.9 eV against a measured 8.9 (Afanas'ev and Stesmans, 2000).", "The quick quench leaves defects in some films, such as molecules of water, or silicon with under four anions."], "this_stack": {"electron_barrier_ev": 0.253, "hole_barrier_ev": 3.849, "r2scan_gap_at_one_k_point_ev": 1.3}, "mean_of_all_stacks": {"electron_barrier_ev": 0.143, "hole_barrier_ev": 3.961, "percent_with_a_gap": 93.75}, "partly_crystallised": false, "strongest_bragg_peak_of_the_cations": 0.195, "closest_pair_across_without_hydrogen": {"atoms": "Se–O", "angstrom": 2.98}, "hydrogens_on_no_anion": 0, "oxygens_with_two_or_more_hydrogens": 2, "quench_ps": 14.4, "structure_from_learned_potential": {"lattice_angstrom": [[11.424, 0.0, 0.0], [-5.712, 9.894, 0.0], [0.0, 0.0, 26.481]], "sites_fractional": [["W", 0.1566, 0.6522, 0.0628], ["Se", 0.822, 0.3189, 0.0], ["Se", 0.8232, 0.3201, 0.1254], ["W", 0.3224, 0.9852, 0.0635], ["Se", 0.9898, 0.6533, 0.0001], ["Se", 0.9902, 0.6536, 0.1251], ["W", 0.1556, 0.153, 0.063], ["Se", 0.823, 0.8195, 1.0], ["Se", 0.823, 0.8195, 0.1258], ["W", 0.3222, 0.4859, 0.063], ["Se", 0.9892, 0.1525, 1.0], ["Se", 0.9889, 0.1528, 0.1259], ["W", 0.4895, 0.8186, 0.0629], ["Se", 0.1561, 0.4858, 0.9998], ["Se", 0.1556, 0.4858, 0.1259], ["W", 0.4885, 0.3184, 0.0628], ["Se", 0.157, 0.9868, 0.0003], ["Se", 0.1554, 0.9862, 0.1259], ["W", 0.656, 0.6535, 0.0628], ["Se", 0.3227, 0.3191, 0.0003], ["Se", 0.3223, 0.3192, 0.1258], ["W", 0.8225, 0.9859, 0.0629], ["Se", 0.4893, 0.6522, 0.9998], ["Se", 0.4893, 0.6524, 0.1259], ["W", 0.6563, 0.1517, 0.0632], ["Se", 0.3231, 0.8195, 0.0002], ["Se", 0.3226, 0.8184, 0.1259], ["W", 0.8231, 0.4863, 0.0626], ["Se", 0.4893, 0.1506, 0.0014], ["Se", 0.4895, 0.1527, 0.1261], ["W", 0.9896, 0.8203, 0.0629], ["Se", 0.6559, 0.486, 0.0004], ["Se", 0.6553, 0.4858, 0.1249], ["W", 0.9895, 0.3194, 0.0628], ["Se", 0.6559, 0.9855, 0.9998], ["Se", 0.656, 0.9853, 0.1259], ["O", 0.0358, 0.1614, 0.7897], ["O", 0.2072, 0.0633, 0.4267], ["O", 0.7981, 0.6016, 0.7368], ["Nb", 0.264, 0.3564, 0.3287], ["O", 0.4124, 0.2665, 0.5878], ["Nb", 0.3428, 0.0693, 0.5876], ["O", 0.3467, 0.8955, 0.5891], ["O", 0.4183, 0.3609, 0.3916], ["Nb", 0.0821, 0.6787, 0.4591], ["Nb", 0.0369, 0.9971, 0.6596], ["Nb", 0.5171, 0.2575, 0.8559], ["O", 0.3068, 0.4267, 0.4822], ["O", 0.5412, 0.9418, 0.4994], ["O", 0.2304, 0.0188, 0.5342], ["Al", 0.4629, 0.7692, 0.3524], ["Al", 0.9441, 0.7299, 0.7056], ["O", 0.7927, 0.9026, 0.7725], ["O", 0.9205, 0.5676, 0.6642], ["Al", 0.4026, 0.5855, 0.5147], ["O", 0.9871, 0.8368, 0.2347], ["O", 0.8006, 0.6693, 0.5394], ["O", 0.9975, 0.3004, 0.5081], ["O", 0.5866, 0.8972, 0.3147], ["Nb", 0.9546, 0.7514, 0.2914], ["Nb", 0.7867, 0.2996, 0.319], ["Nb", 0.7127, 0.5999, 0.4734], ["O", 0.4167, 0.1494, 0.3582], ["O", 0.4805, 0.3851, 0.814], ["Nb", 0.8901, 0.6427, 0.5927], ["O", 0.9478, 0.0236, 0.6051], ["O", 0.0901, 0.1657, 0.6872], ["O", 0.827, 0.1181, 0.7128], ["O", 0.8749, 0.4654, 0.5708], ["Al", 0.5019, 0.0665, 0.385], ["Nb", 0.3883, 0.5447, 0.7143], ["O", 0.6767, 0.4987, 0.63], ["O", 0.2018, 0.6598, 0.6248], ["O", 0.8075, 0.3185, 0.2483], ["Nb", 0.9086, 0.4006, 0.512], ["O", 0.4384, 0.8866, 0.3956], ["O", 0.7722, 0.814, 0.4655], ["O", 0.6688, 0.4254, 0.491], ["Al", 0.6966, 0.6956, 0.3581], ["Al", 0.6378, 0.7731, 0.7992], ["O", 0.978, 0.8974, 0.7223], ["O", 0.725, 0.0195, 0.4177], ["Al", 0.4323, 0.2745, 0.7057], ["O", 0.0284, 0.8073, 0.4634], ["O", 0.6543, 0.136, 0.3518], ["O", 0.9709, 0.053, 0.4067], ["O", 0.1002, 0.7372, 0.7223], ["O", 0.0451, 0.8826, 0.3415], ["O", 0.5458, 0.5827, 0.4717], ["O", 0.5386, 0.6416, 0.7536], ["O", 0.7899, 0.8719, 0.3495], ["O", 0.6676, 0.3688, 0.326], ["Al", 0.4103, 0.8266, 0.4601], ["Al", 0.8718, 0.0816, 0.7737], ["O", 0.394, 0.6682, 0.4549], ["O", 0.557, 0.1148, 0.8604], ["O", 0.4156, 0.4038, 0.6726], ["O", 0.1436, 0.6639, 0.3946], ["O", 0.0144, 0.0427, 0.5029], ["O", 0.602, 0.8855, 0.589], ["O", 0.4572, 0.1535, 0.6691], ["O", 0.9145, 0.5083, 0.455], ["Al", 0.5995, 0.0276, 0.8172], ["O", 0.8656, 0.1672, 0.3102], ["O", 0.1019, 0.576, 0.5154], ["O", 0.4115, 0.2579, 0.489], ["O", 0.4517, 0.4984, 0.5624], ["O", 0.9473, 0.4171, 0.3517], ["Al", 0.1633, 0.2237, 0.7477], ["Al", 0.4986, 0.3212, 0.3379], ["O", 0.0589, 0.6495, 0.2933], ["Nb", 0.5781, 0.095, 0.6878], ["O", 0.2657, 0.3989, 0.7501], ["O", 0.9198, 0.7802, 0.6421], ["O", 0.2564, 0.4611, 0.3808], ["O", 0.3132, 0.6719, 0.3185], ["Nb", 0.8448, 0.9897, 0.4597], ["O", 0.5231, 0.1355, 0.5528], ["Nb", 0.1182, 0.6077, 0.6873], ["O", 0.5068, 0.1457, 0.4419], ["Al", 0.5693, 0.2465, 0.4979], ["O", 0.4524, 0.6444, 0.6491], ["O", 0.1994, 0.0144, 0.6381], ["O", 0.1898, 0.2532, 0.5605], ["O", 0.8064, 0.0566, 0.5253], ["O", 0.2921, 0.1769, 0.7448], ["O", 0.5931, 0.382, 0.7295], ["O", 0.5723, 0.0812, 0.7568], ["O", 0.1634, 0.176, 0.3358], ["O", 0.7649, 0.6609, 0.304], ["O", 0.6889, 0.6662, 0.8286], ["O", 0.4806, 0.9098, 0.6749], ["Al", 0.74, 0.464, 0.6874], ["O", 0.2758, 0.6256, 0.719], ["Nb", 0.6455, 0.0543, 0.5497], ["Al", 0.4021, 0.5222, 0.4236], ["O", 0.9626, 0.2674, 0.6057], ["O", 0.7465, 0.3067, 0.6871], ["Nb", 0.6564, 0.51, 0.7942], ["O", 0.0614, 0.737, 0.5671], ["O", 0.7833, 0.1231, 0.8194], ["O", 0.5246, 0.656, 0.3711], ["O", 0.4183, 0.3806, 0.2952], ["O", 0.7078, 0.4103, 0.8338], ["O", 0.1364, 0.4031, 0.2913], ["O", 0.5659, 0.8642, 0.8198], ["Nb", 0.1307, 0.5716, 0.3336], ["O", 0.4988, 0.2999, 0.9167], ["O", 0.6945, 0.1237, 0.6255], ["Nb", 0.0104, 0.1715, 0.5557], ["Al", 0.3803, 0.1994, 0.4254], ["Al", 0.3492, 0.3371, 0.5287], ["O", 0.0206, 0.4119, 0.6985], ["O", 0.2605, 0.8072, 0.4883], ["Nb", 0.4392, 0.7828, 0.6185], ["Nb", 0.7505, 0.01, 0.3462], ["O", 0.7462, 0.6175, 0.4044], ["O", 0.3585, 0.6872, 0.5534], ["Al", 0.1198, 0.9792, 0.4832], ["Al", 0.0924, 0.0306, 0.375], ["Al", 0.5058, 0.4378, 0.6133], ["O", 0.8172, 0.5521, 0.2317], ["Nb", 0.8797, 0.2587, 0.6674], ["O", 0.7324, 0.2357, 0.5077], ["O", 0.33, 0.1213, 0.8312], ["Al", 0.2157, 0.7263, 0.5563], ["H", 0.0459, 0.3231, 0.2879], ["H", 0.8306, 0.6062, 0.2019], ["H", 0.8042, 0.3955, 0.2334], ["H", 0.7452, 0.5543, 0.2512], ["H", 0.8281, 0.2137, 0.8323], ["H", 0.3003, 0.0272, 0.8364], ["H", 0.8615, 0.8851, 0.7549], ["H", 0.3078, 0.1476, 0.7805]]}, "structure_after_r2scan": {"lattice_angstrom": [[11.424, 0.0, 0.0], [-5.712, 9.894, 0.0], [0.0, 0.0, 26.481]], "sites_fractional": [["W", 0.1482, 0.6096, 0.0672], ["Se", 0.8133, 0.2763, 0.0041], ["Se", 0.8133, 0.2759, 0.13], ["W", 0.3135, 0.9428, 0.0672], ["Se", 0.9807, 0.6099, 0.0043], ["Se", 0.981, 0.6099, 0.1294], ["W", 0.147, 0.1099, 0.0675], ["Se", 0.8135, 0.7767, 0.004], ["Se", 0.8133, 0.7766, 0.1301], ["W", 0.3134, 0.4426, 0.0675], ["Se", 0.9805, 0.1098, 0.0042], ["Se", 0.98, 0.1096, 0.1304], ["W", 0.4805, 0.7765, 0.0672], ["Se", 0.1474, 0.4428, 0.0042], ["Se", 0.1467, 0.4425, 0.1305], ["W", 0.4797, 0.276, 0.0672], ["Se", 0.1474, 0.9437, 0.0041], ["Se", 0.1473, 0.9432, 0.1303], ["W", 0.6471, 0.6099, 0.0671], ["Se", 0.3132, 0.2762, 0.0043], ["Se", 0.3134, 0.276, 0.1307], ["W", 0.8134, 0.9431, 0.0672], ["Se", 0.48, 0.6092, 0.0042], ["Se", 0.4806, 0.61, 0.1304], ["W", 0.6467, 0.1093, 0.0672], ["Se", 0.314, 0.7764, 0.0041], ["Se", 0.3143, 0.7766, 0.1303], ["W", 0.8131, 0.4426, 0.0672], ["Se", 0.4801, 0.1095, 0.0043], ["Se", 0.4801, 0.1094, 0.1304], ["W", 0.9805, 0.7775, 0.0671], ["Se", 0.6468, 0.443, 0.0043], ["Se", 0.6461, 0.4426, 0.1301], ["W", 0.9803, 0.2764, 0.0672], ["Se", 0.6468, 0.9431, 0.004], ["Se", 0.647, 0.9431, 0.1303], ["O", 0.03, 0.1687, 0.7859], ["O", 0.2149, 0.0809, 0.4253], ["O", 0.7974, 0.6055, 0.7357], ["Nb", 0.2713, 0.3818, 0.3247], ["O", 0.4158, 0.2751, 0.5867], ["Nb", 0.3469, 0.0784, 0.5866], ["O", 0.3494, 0.9042, 0.5891], ["O", 0.4283, 0.3792, 0.393], ["Nb", 0.0863, 0.6907, 0.4574], ["Nb", 0.0355, 0.0024, 0.6573], ["Nb", 0.5149, 0.2587, 0.8541], ["O", 0.31, 0.4358, 0.4813], ["O", 0.5438, 0.9522, 0.4983], ["O", 0.2345, 0.0291, 0.533], ["Al", 0.4677, 0.7808, 0.3523], ["Al", 0.9451, 0.7357, 0.705], ["O", 0.7898, 0.9053, 0.7696], ["O", 0.9232, 0.5768, 0.6638], ["Al", 0.4034, 0.5943, 0.5139], ["O", 0.9921, 0.8758, 0.237], ["O", 0.7997, 0.6734, 0.5418], ["O", 0.0046, 0.3144, 0.5074], ["O", 0.6032, 0.905, 0.3168], ["Nb", 0.9555, 0.7799, 0.2906], ["Nb", 0.7916, 0.3186, 0.3185], ["Nb", 0.7146, 0.613, 0.4748], ["O", 0.4222, 0.1684, 0.3574], ["O", 0.4758, 0.3855, 0.8118], ["Nb", 0.8944, 0.6485, 0.5931], ["O", 0.9497, 0.0249, 0.6003], ["O", 0.067, 0.1685, 0.6841], ["O", 0.8076, 0.1185, 0.712], ["O", 0.8839, 0.4725, 0.5716], ["Al", 0.5037, 0.0812, 0.3834], ["Nb", 0.3891, 0.5484, 0.7115], ["O", 0.6803, 0.5051, 0.6291], ["O", 0.202, 0.6677, 0.6238], ["O", 0.8171, 0.3485, 0.249], ["Nb", 0.9153, 0.4126, 0.5111], ["O", 0.4452, 0.9011, 0.3947], ["O", 0.779, 0.8244, 0.4724], ["O", 0.6725, 0.4375, 0.4913], ["Al", 0.697, 0.7148, 0.364], ["Al", 0.6355, 0.7742, 0.7966], ["O", 0.9814, 0.9055, 0.7207], ["O", 0.7409, 0.069, 0.4204], ["Al", 0.4293, 0.276, 0.7038], ["O", 0.0339, 0.8202, 0.4618], ["O", 0.6501, 0.1439, 0.3464], ["O", 0.9866, 0.089, 0.4032], ["O", 0.1021, 0.7441, 0.7216], ["O", 0.0447, 0.9058, 0.3426], ["O", 0.5483, 0.5972, 0.4721], ["O", 0.5388, 0.6392, 0.7517], ["O", 0.7782, 0.8902, 0.378], ["O", 0.6742, 0.3869, 0.3285], ["Al", 0.4124, 0.8372, 0.4594], ["Al", 0.865, 0.0845, 0.7713], ["O", 0.3932, 0.6775, 0.454], ["O", 0.5437, 0.1089, 0.8583], ["O", 0.4191, 0.411, 0.6706], ["O", 0.1494, 0.6808, 0.3929], ["O", 0.0167, 0.0523, 0.4966], ["O", 0.6068, 0.8932, 0.5862], ["O", 0.4631, 0.1597, 0.6663], ["O", 0.9192, 0.521, 0.4543], ["Al", 0.5914, 0.0259, 0.8154], ["O", 0.8715, 0.1883, 0.3118], ["O", 0.1069, 0.5874, 0.5135], ["O", 0.417, 0.2692, 0.4887], ["O", 0.4523, 0.5061, 0.5618], ["O", 0.9527, 0.4413, 0.3498], ["Al", 0.1572, 0.2261, 0.7432], ["Al", 0.5046, 0.342, 0.3384], ["O", 0.0664, 0.6793, 0.2919], ["Nb", 0.5869, 0.1058, 0.6874], ["O", 0.2591, 0.4029, 0.7447], ["O", 0.9225, 0.7889, 0.6413], ["O", 0.2586, 0.4706, 0.38], ["O", 0.3184, 0.6885, 0.3176], ["Nb", 0.8477, 0.995, 0.4516], ["O", 0.5259, 0.1431, 0.5511], ["Nb", 0.1233, 0.6164, 0.6869], ["O", 0.5148, 0.1615, 0.4404], ["Al", 0.5748, 0.2584, 0.4974], ["O", 0.4549, 0.6527, 0.6471], ["O", 0.2026, 0.0293, 0.6368], ["O", 0.1891, 0.2555, 0.5573], ["O", 0.8107, 0.0665, 0.5197], ["O", 0.2838, 0.181, 0.7388], ["O", 0.5925, 0.3825, 0.7278], ["O", 0.5681, 0.0881, 0.7559], ["O", 0.1782, 0.201, 0.332], ["O", 0.772, 0.7143, 0.3067], ["O", 0.6858, 0.6677, 0.8267], ["O", 0.4897, 0.9209, 0.6729], ["Al", 0.7415, 0.4685, 0.6866], ["O", 0.281, 0.6357, 0.7177], ["Nb", 0.654, 0.0658, 0.5474], ["Al", 0.4043, 0.53, 0.4229], ["O", 0.9624, 0.2665, 0.603], ["O", 0.7527, 0.3138, 0.6833], ["Nb", 0.6517, 0.5107, 0.7928], ["O", 0.0645, 0.7459, 0.5662], ["O", 0.7751, 0.1194, 0.8184], ["O", 0.5217, 0.6633, 0.3719], ["O", 0.4317, 0.4085, 0.2957], ["O", 0.7018, 0.4105, 0.8334], ["O", 0.1418, 0.4278, 0.288], ["O", 0.5585, 0.8625, 0.8148], ["Nb", 0.1333, 0.5945, 0.3295], ["O", 0.4865, 0.2895, 0.9146], ["O", 0.699, 0.1306, 0.6218], ["Nb", 0.0089, 0.1724, 0.5512], ["Al", 0.3883, 0.2165, 0.4246], ["Al", 0.3511, 0.345, 0.528], ["O", 0.0239, 0.4186, 0.6948], ["O", 0.2641, 0.8197, 0.4878], ["Nb", 0.4456, 0.7941, 0.617], ["Nb", 0.7543, 0.037, 0.3504], ["O", 0.7485, 0.6291, 0.4059], ["O", 0.3599, 0.696, 0.5525], ["Al", 0.1272, 0.9918, 0.481], ["Al", 0.1056, 0.0597, 0.373], ["Al", 0.5106, 0.4468, 0.6118], ["O", 0.8291, 0.5897, 0.2367], ["Nb", 0.886, 0.2617, 0.6652], ["O", 0.7377, 0.2487, 0.5073], ["O", 0.3238, 0.1207, 0.8225], ["Al", 0.2182, 0.7356, 0.5556], ["H", 0.0528, 0.3467, 0.2838], ["H", 0.8665, 0.626, 0.2033], ["H", 0.8132, 0.4273, 0.2363], ["H", 0.7409, 0.5836, 0.2376], ["H", 0.8226, 0.1996, 0.8386], ["H", 0.2911, 0.0254, 0.8263], ["H", 0.8602, 0.889, 0.7534], ["H", 0.3022, 0.1437, 0.784]]}, "definitions": "The barrier for holes is the channel's valence edge less the insulator's, and that for electrons is the insulator's conduction edge less the channel's. By our own rule, the glass's valence edge passes over one filled level for every 20 anions, which in oxides usually puts it 0.2 to 0.7 eV under the highest, and with nitrogen can put it further. Its conduction edge passes over up to as many empty levels that are spread over fewer than ten atoms.", "run_times": ["r²SCAN and HSE06 on the channel in our DFT code, 2 runs (3 to 12 atoms): 24 to 45 s each on 16 vCPUs (AMD EPYC, Intel Xeon).", "melt, quench and vibrations of the glass with PET-MAD, 6 runs (108 atoms): 1,263 to 2,820 s each on 4 vCPUs (AMD EPYC, Intel Xeon).", "r²SCAN relaxation of the glass in our DFT code, 6 runs (108 atoms): 169 to 514 s each on 16 vCPUs (AMD EPYC, Intel Xeon).", "levels of the glass in our DFT code, once with HSE06 and twice with dielectric-dependent PBE0, 6 runs (108 atoms): 266 to 486 s each on 16 vCPUs (AMD EPYC, Intel Xeon).", "melt and quench of the film with PET-MAD, 16 runs (138 atoms): 1,612 to 2,773 s each on 4 vCPUs (AMD EPYC).", "relaxation of the sheet on the film with PET-MAD and D3, 16 runs (174 atoms): 408 to 718 s each on 4 vCPUs (AMD EPYC).", "r²SCAN+rVV10 relaxation of the stack in our DFT code, 16 runs (174 atoms): 78 to 182 s each on 16 vCPUs (AMD EPYC)."]}